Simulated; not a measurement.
{"formula": "Sc7Hf", "space_group": "Fm-3m", "property": "relaxed structure and formation energy", "method": {"name": "r²SCAN", "program": "dft", "known_error": "On alloys and other crystals with few anions or none in our tests, it missed measured formation enthalpies by 0.05 eV per atom and volumes by 1.5% on average. Its competing phases and elements may have used any of our builds. Put on one zero, their energies agreed within 0.13 meV per atom in nine of ten, but about one magnetic run in fifty ended in another state."}, "notes": ["A learned potential took the relaxation's first steps, and DFT finished it. No distortion of lower symmetry was looked for, except any that an order of spins or orbitals brings, so the crystal may be unstable against one.", "The values with spin–orbit coupling rest on a further run, with no atom moved and the spins started along c. All the others leave it out.", "The hull is built from a list of measured and predicted phases of these elements, in the same method. Most of those were relaxed by a learned potential and then loosely by DFT, which in a few left the potential's cell as it was.", "In our tests the cohesive energies of 22 transition metals missed by 0.4 eV per atom on average, and a compound carries its elements' errors in proportion.", "The states at the Fermi level are averaged over about 0.1 eV.", "A label such as Sc1 counts that element's sites, in the structure's order.", "The formation energy is relative to hcp Sc (ferromagnetic in r²SCAN, unlike the real metal; the moments lower that metal by about 40 meV per Sc atom) and hcp Hf.", "Our list of phases has no other structure of this formula, so none was compared."], "caution": "Some of these results are doubtful; see the notes after them.", "structure": {"cell": {"a": 9.228}, "sites": [["Sc", "4a", 0, 0, 0], ["Sc", "24d", 0, 0.25, 0.25], ["Hf", "4b", 0.5, 0.5, 0.5]], "relaxed_in": "r²SCAN", "before_relaxation": {"source": "a calculated one from the Alexandria database", "space_group": "Fm-3m", "cell": {"a": 9.149}, "sites": [["Sc", "4a", 0, 0, 0], ["Sc", "24d", 0, 0.25, 0.25], ["Hf", "4b", 0.5, 0.5, 0.5]]}}, "values": {"formation_energy_eV_per_atom": 0.112, "energy_above_hull_meV_per_atom": 113, "cohesive_energy_eV_per_atom": 4.21, "band_gap_eV": 0.0, "states_at_fermi_level_per_eV_per_atom": 1.54, "unenhanced_sommerfeld_coefficient_mJ_per_K2_per_mol_of_atoms": 3.63, "density_g_per_cm3": 4.17, "volume_Å3_per_atom": 24.55, "magnetic_order": "ferromagnetic", "kind_of_order_is_decided_in_this_method": false, "net_moment_μB_per_formula_unit": 3.14, "formation_energy_with_spin_orbit_eV_per_atom": 0.11, "band_gap_with_spin_orbit_eV": 0.0, "states_at_fermi_level_with_spin_orbit_per_eV_per_atom": 1.56, "dimensions_of_bonding": 3, "is_polar": false, "nearest_neighbours_Å": {"Sc–Hf": 3.26, "Sc–Sc": 3.26}, "neighbours": {"Sc1": "12 Sc at 3.26 Å [cuboctahedron]", "Sc2": "10 Sc at 3.26 Å and 2 Hf at 3.26 Å [cuboctahedron]", "Hf": "12 Sc at 3.26 Å [cuboctahedron]"}, "lowest_mixture_of_other_formulas": [{"formula": "Sc", "share_of_atoms": 0.85}, {"formula": "ScHf5", "space_group": "P-62m", "share_of_atoms": 0.15, "formation_energy_eV_per_atom": -0.006, "structure_is_from": "the Materials Project"}], "energy_above_that_mixture_meV_per_atom": 113}, "notes_on_the_results": {"notes": ["The magnetic order is undecided, since the lowest states are too close to rank with confidence. DFT often gives a metal weak moments that the real one lacks, so this one's may not be real."]}, "run_times": {"relaxation_and_ground_state": ["The learned potential PET-MAD, first guess at the structure, which DFT may not use (8 atoms): 11 s on 4 vCPUs (Intel Xeon).", "r²SCAN single point, 10 runs (8 atoms): from 6 s (6×6×6 k-mesh, light settings) to 29 s (8×8×8 k-mesh, spin-polarised) on 4 vCPUs (AMD EPYC), summing to 2.4 min.", "r²SCAN relaxation, 2 runs (8 atoms, 6×6×6 k-mesh, spin-polarised, 4 steps): 10 to 12 s each on 16 vCPUs (AMD EPYC).", "r²SCAN single point with band energies (8 atoms, 8×8×8 k-mesh, bands at 51 k-points, spin-polarised): 17 s on 16 vCPUs (AMD EPYC).", "r²SCAN single point with density of states, 2 runs (8 atoms, 5×5×5 k-mesh, 10×10×10 k-mesh for the density of states, spin-polarised): 11 to 15 s each on 4 vCPUs (AMD EPYC).", "r²SCAN+SOC single point with density of states (8 atoms, 5×5×5 k-mesh, 10×10×10 k-mesh for the density of states): 28 s on 16 vCPUs (AMD EPYC).", "Together these used 30 vCPU-minutes."]}}